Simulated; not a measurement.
{"formula": "CuI", "space_group": "F-43m", "property": "the elastic constants, and the bulk, shear and Young's moduli", "method": {"name": "small strains, starting from the crystal as relaxed in PBE+D3", "program": "our DFT code", "run_in": "PBE+D3", "as_run": ["Our DFT code strained the relaxed crystal, in PBE+D3."], "in_general": "The cell is strained slightly along each independent direction, its atoms are relaxed, and the elastic constants are read from the stresses, in the ground state's own method and magnetic order. The moduli are Hill's means for a dense polycrystal at 0 K. They say how a perfect crystal gives at first, and nothing of when it yields or breaks. Our DFT code, VASP or ABINIT gives the forces and stresses, and our own scripts fit the constants to them. Outside our DFT code they also relax the atoms, and they correct VASP's stress for its cutoff."}, "notes": ["Our DFT code strained the relaxed crystal, in PBE+D3."], "values": {"bulk_modulus_in_GPa": 47, "shear_modulus_in_GPa": 15, "Young's_modulus_in_GPa": 40}, "structure": {"cell": {"a": 5.971}, "sites": [["Cu", "4a", 0, 0, 0], ["I", "4c", 0.25, 0.25, 0.25]], "relaxed_in": "PBE+D3", "starting_structure": "a measured one from the Crystallography Open Database"}, "notes_on_the_results": {"notes": ["Elastic constants in GPa (atoms relaxed under strains of about 1%): C₁₁ = 57.8, C₁₂ = 41.2, C₄₄ = 21.7.", "A polycrystal, by Hill's mean: bulk modulus 46.8 GPa, shear modulus 14.8 GPa, Young's modulus 40.1 GPa, Poisson's ratio 0.36."]}, "run_times": {"this_calculation": ["Our DFT code, PBE+D3 relaxation in a fixed cell for the elastic constants, 2 runs (2 atoms, 7×7×7 k-mesh, 3 steps): 5 s each on 4 vCPUs (Intel Xeon)."]}}